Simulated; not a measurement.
{"material": "amorphous Hf₀.₉Si₀.₁O₂ on 4H-SiC", "family": "amorphous insulators on GaN and silicon carbide", "design": {"channel": "4H-SiC", "host": "Hf", "guest": "Si", "share": 0.1, "nitrogen": 0}, "what": "one periodic stack of amorphous Hf₀.₉Si₀.₁O₂ and 4H-SiC(0001), with two interfaces", "formula": "Hf28C120H24O74Si123", "method": "Quenched from the melt with the learned potential PET-MAD, and partly relaxed in r²SCAN with the channel's inner planes held. The barriers use this stack's line-up, HSE06 edges for the channel, and dielectric-dependent PBE0 edges for the vibrating glass. The channel is two mirrored halves, whose backs are capped with hydrogen and face each other across a gap.", "check_against_measurements": {"summary": "Barriers for holes were compared with 18 photoemission values from three groups, mostly of simple oxides on GaN. A change of insulator within one group's values was 0.63 eV off, against 1.03 eV for predicting no change, but among the metal oxides alone it was hardly better than predicting no change. Barriers for electrons failed the same check (1.6 eV off, no better than no change), and oxynitrides, the interface's own dipole and the other properties are unchecked.", "properties": {"barrier for holes": {"bar": "missed, with an error in a change of 0.63 eV, where 0.5 was allowed and predicting no change gives 1.03", "least_change_taken_as_resolved": "0.65 eV"}}, "failed": {"barrier for electrons": "an error in a change of 1.63 eV, against a bar of 0.50 and 1.60 for predicting no change"}}, "known_limit": "Against 12 measured cases on GaN and SiC, ten of this method's conduction edges were within about 0.8 eV, as often high as low. MgO's was about 3 eV too low, and that of an oxide of Al and Ti 1.5 eV too high. So a change in the barrier for electrons between insulators was no better than predicting none.", "caveats": ["By our own rule, a cell is partly crystallised if its cations' strongest Bragg peak is over half a perfect crystal's. Glassy ones have 0.15 to 0.4 of it, and some lie between.", "The hybrid's gaps of these glasses can miss those of real films by about 2 eV either way. Silica's is 9.9 eV against a measured 8.9 (Afanas'ev and Stesmans, 2000), and MgO's barriers on GaN are 2.3 eV for holes and 0.1 for electrons, against a measured 1.2 and 2.8 (Supardan and colleagues, 2019)."], "against_photoemission": "This very pair wasn't compared. In the check's HfO₂ on 4H-SiC, the insulator's conduction edge over the channel's valence edge is 0.23 eV above one group's measured value, and the barrier for holes is 0.57 eV above one group's measured value. This design may miss by another amount.", "quench_ps": 13.8, "partly_crystallised": false, "strongest_bragg_peak_of_the_cations": 0.343, "barriers_ev": {"electrons": 0.7, "holes": 2.637}, "r2scan_gap_at_one_k_point_ev": 1.84, "largest_force_left_ev_angstrom": 0.097, "structure_from_learned_potential": {"lattice_angstrom": [[9.228, 5.328, 0.0], [-9.228, 5.328, 0.0], [0.0, 0.0, 46.722]], "sites_fractional": [["Si", 0.0, 0.5017, 0.5868], ["Si", 0.1699, 0.8327, 0.5847], ["Si", 0.9996, 0.0029, 0.5861], ["Si", 0.1655, 0.3338, 0.5866], ["Si", 0.3356, 0.6673, 0.5882], ["Si", 0.3273, 0.1635, 0.5873], ["Si", 0.5027, 0.5018, 0.5867], ["Si", 0.665, 0.8325, 0.585], ["Si", 0.5017, 0.0021, 0.5865], ["Si", 0.6668, 0.3341, 0.5869], ["Si", 0.8369, 0.6702, 0.5852], ["Si", 0.8304, 0.1674, 0.5862], ["C", 0.1686, 0.6646, 0.5731], ["C", 0.3351, 0.0013, 0.573], ["C", 0.1651, 0.1681, 0.5729], ["C", 0.3343, 0.5012, 0.5739], ["C", 0.4983, 0.8334, 0.5733], ["C", 0.4978, 0.3319, 0.5744], ["C", 0.6682, 0.6676, 0.5726], ["C", 0.8323, 0.0005, 0.5729], ["C", 0.6656, 0.1676, 0.5727], ["C", 0.8339, 0.5006, 0.5732], ["C", 0.0041, 0.8378, 0.5727], ["C", 0.9986, 0.3344, 0.5736], ["Si", 0.1672, 0.6658, 0.5326], ["Si", 0.3339, 0.0006, 0.5326], ["Si", 0.1665, 0.167, 0.5326], ["Si", 0.3334, 0.5004, 0.5331], ["Si", 0.4991, 0.8331, 0.5327], ["Si", 0.4993, 0.3329, 0.5332], ["Si", 0.6667, 0.6666, 0.5324], ["Si", 0.8332, 0.0002, 0.5325], ["Si", 0.6663, 0.1667, 0.5326], ["Si", 0.8334, 0.4997, 0.5327], ["Si", 0.0008, 0.8345, 0.5324], ["Si", 0.9996, 0.3337, 0.5329], ["C", 0.1667, 0.5, 0.5193], ["C", 0.3333, 0.8333, 0.5193], ["C", 0.1667, 1.0, 0.5193], ["C", 0.3333, 0.3333, 0.5193], ["C", 0.5, 0.6667, 0.5193], ["C", 0.5, 0.1667, 0.5193], ["C", 0.6667, 0.5, 0.5193], ["C", 0.8333, 0.8333, 0.5193], ["C", 0.6667, 1.0, 0.5193], ["C", 0.8333, 0.3333, 0.5193], ["C", 0.0, 0.6667, 0.5193], ["C", 0.0, 0.1667, 0.5193], ["Si", 0.1667, 0.5, 0.4788], ["Si", 0.3333, 0.8333, 0.4788], ["Si", 0.1667, 1.0, 0.4788], ["Si", 0.3333, 0.3333, 0.4788], ["Si", 0.5, 0.6667, 0.4788], ["Si", 0.5, 0.1667, 0.4788], ["Si", 0.6667, 0.5, 0.4788], ["Si", 0.8333, 0.8333, 0.4788], ["Si", 0.6667, 1.0, 0.4788], ["Si", 0.8333, 0.3333, 0.4788], ["Si", 0.0, 0.6667, 0.4788], ["Si", 0.0, 0.1667, 0.4788], ["C", 0.1667, 0.6667, 0.4653], ["C", 0.3333, 0.0, 0.4653], ["C", 0.1667, 0.1667, 0.4653], ["C", 0.3333, 0.5, 0.4653], ["C", 0.5, 0.8333, 0.4653], ["C", 0.5, 0.3333, 0.4653], ["C", 0.6667, 0.6667, 0.4653], ["C", 0.8333, 0.0, 0.4653], ["C", 0.6667, 0.1667, 0.4653], ["C", 0.8333, 0.5, 0.4653], ["C", 0.0, 0.8333, 0.4653], ["C", 0.0, 0.3333, 0.4653], ["Si", 0.1667, 0.6667, 0.4249], ["Si", 0.3333, 0.0, 0.4249], ["Si", 0.1667, 0.1667, 0.4249], ["Si", 0.3333, 0.5, 0.4249], ["Si", 0.5, 0.8333, 0.4249], ["Si", 0.5, 0.3333, 0.4249], ["Si", 0.6667, 0.6667, 0.4249], ["Si", 0.8333, 0.0, 0.4249], ["Si", 0.6667, 0.1667, 0.4249], ["Si", 0.8333, 0.5, 0.4249], ["Si", 0.0, 0.8333, 0.4249], ["Si", 0.0, 0.3333, 0.4249], ["C", 1.0, 0.5, 0.4115], ["C", 0.1667, 0.8333, 0.4115], ["C", 0.0, 0.0, 0.4115], ["C", 0.1667, 0.3333, 0.4115], ["C", 0.3333, 0.6667, 0.4115], ["C", 0.3333, 0.1667, 0.4115], ["C", 0.5, 0.5, 0.4115], ["C", 0.6667, 0.8333, 0.4115], ["C", 0.5, 1.0, 0.4115], ["C", 0.6667, 0.3333, 0.4115], ["C", 0.8333, 0.6667, 0.4115], ["C", 0.8333, 0.1667, 0.4115], ["Si", 1.0, 0.5, 0.371], ["Si", 0.1667, 0.8333, 0.371], ["Si", 0.0, 0.0, 0.371], ["Si", 0.1667, 0.3333, 0.371], ["Si", 0.3333, 0.6667, 0.371], ["Si", 0.3333, 0.1667, 0.371], ["Si", 0.5, 0.5, 0.371], ["Si", 0.6667, 0.8333, 0.371], ["Si", 0.5, 1.0, 0.371], ["Si", 0.6667, 0.3333, 0.371], ["Si", 0.8333, 0.6667, 0.371], ["Si", 0.8333, 0.1667, 0.371], ["C", 0.1667, 0.6667, 0.3575], ["C", 0.3333, 0.0, 0.3575], ["C", 0.1667, 0.1667, 0.3575], ["C", 0.3333, 0.5, 0.3575], ["C", 0.5, 0.8333, 0.3575], ["C", 0.5, 0.3333, 0.3575], ["C", 0.6667, 0.6667, 0.3575], ["C", 0.8333, 0.0, 0.3575], ["C", 0.6667, 0.1667, 0.3575], ["C", 0.8333, 0.5, 0.3575], ["C", 0.0, 0.8333, 0.3575], ["C", 0.0, 0.3333, 0.3575], ["H", 0.1667, 0.6667, 0.3346], ["H", 0.3333, 0.0, 0.3346], ["H", 0.1667, 0.1667, 0.3346], ["H", 0.3333, 0.5, 0.3346], ["H", 0.5, 0.8333, 0.3346], ["H", 0.5, 0.3333, 0.3346], ["H", 0.6667, 0.6667, 0.3346], ["H", 0.8333, 0.0, 0.3346], ["H", 0.6667, 0.1667, 0.3346], ["H", 0.8333, 0.5, 0.3346], ["H", 0.0, 0.8333, 0.3346], ["H", 0.0, 0.3333, 0.3346], ["Si", 0.9991, 0.5019, 0.999], ["Si", 0.1635, 0.8346, 0.9995], ["Si", 0.9997, 0.002, 0.9993], ["Si", 0.1675, 0.337, 0.999], ["Si", 0.333, 0.6696, 0.0002], ["Si", 0.3318, 0.1693, 0.9997], ["Si", 0.4977, 0.503, 0.999], ["Si", 0.6673, 0.838, 0.9996], ["Si", 0.4995, 0.002, 0.0], ["Si", 0.6662, 0.3376, 0.9997], ["Si", 0.8307, 0.6688, 0.9996], ["Si", 0.8355, 0.1715, 0.9992], ["C", 0.1649, 0.6688, 0.0131], ["C", 0.3321, 0.0018, 0.0129], ["C", 0.1663, 0.1691, 0.0131], ["C", 0.3332, 0.5029, 0.0132], ["C", 0.5002, 0.8367, 0.0135], ["C", 0.499, 0.3361, 0.0129], ["C", 0.6643, 0.669, 0.013], ["C", 0.8344, 0.0042, 0.013], ["C", 0.6667, 0.1698, 0.0127], ["C", 0.8324, 0.5021, 0.0132], ["C", 0.9983, 0.8345, 0.0131], ["C", 0.0006, 0.336, 0.0129], ["Si", 0.166, 0.6669, 0.0536], ["Si", 0.333, 0.0002, 0.0536], ["Si", 0.1665, 0.1671, 0.0535], ["Si", 0.3335, 0.5004, 0.0536], ["Si", 0.5001, 0.8339, 0.0538], ["Si", 0.4998, 0.334, 0.0536], ["Si", 0.666, 0.6669, 0.0535], ["Si", 0.8337, 0.0009, 0.0535], ["Si", 0.6668, 0.1672, 0.0536], ["Si", 0.8332, 0.5003, 0.0536], ["Si", 0.9997, 0.8334, 0.0536], ["Si", 0.0002, 0.3336, 0.0535], ["C", 0.1667, 0.5, 0.0672], ["C", 0.3333, 0.8333, 0.0672], ["C", 0.1667, 1.0, 0.0672], ["C", 0.3333, 0.3333, 0.0672], ["C", 0.5, 0.6667, 0.0672], ["C", 0.5, 0.1667, 0.0672], ["C", 0.6667, 0.5, 0.0672], ["C", 0.8333, 0.8333, 0.0672], ["C", 0.6667, 1.0, 0.0672], ["C", 0.8333, 0.3333, 0.0672], ["C", 0.0, 0.6667, 0.0672], ["C", 0.0, 0.1667, 0.0672], ["Si", 0.1667, 0.5, 0.1078], ["Si", 0.3333, 0.8333, 0.1078], ["Si", 0.1667, 1.0, 0.1078], ["Si", 0.3333, 0.3333, 0.1078], ["Si", 0.5, 0.6667, 0.1078], ["Si", 0.5, 0.1667, 0.1078], ["Si", 0.6667, 0.5, 0.1078], ["Si", 0.8333, 0.8333, 0.1078], ["Si", 0.6667, 1.0, 0.1078], ["Si", 0.8333, 0.3333, 0.1078], ["Si", 0.0, 0.6667, 0.1078], ["Si", 0.0, 0.1667, 0.1078], ["C", 0.1667, 0.6667, 0.1213], ["C", 0.3333, 0.0, 0.1213], ["C", 0.1667, 0.1667, 0.1213], ["C", 0.3333, 0.5, 0.1213], ["C", 0.5, 0.8333, 0.1213], ["C", 0.5, 0.3333, 0.1213], ["C", 0.6667, 0.6667, 0.1213], ["C", 0.8333, 0.0, 0.1213], ["C", 0.6667, 0.1667, 0.1213], ["C", 0.8333, 0.5, 0.1213], ["C", 0.0, 0.8333, 0.1213], ["C", 0.0, 0.3333, 0.1213], ["Si", 0.1667, 0.6667, 0.1617], ["Si", 0.3333, 0.0, 0.1617], ["Si", 0.1667, 0.1667, 0.1617], ["Si", 0.3333, 0.5, 0.1617], ["Si", 0.5, 0.8333, 0.1617], ["Si", 0.5, 0.3333, 0.1617], ["Si", 0.6667, 0.6667, 0.1617], ["Si", 0.8333, 0.0, 0.1617], ["Si", 0.6667, 0.1667, 0.1617], ["Si", 0.8333, 0.5, 0.1617], ["Si", 0.0, 0.8333, 0.1617], ["Si", 0.0, 0.3333, 0.1617], ["C", 1.0, 0.5, 0.175], ["C", 0.1667, 0.8333, 0.175], ["C", 0.0, 0.0, 0.175], ["C", 0.1667, 0.3333, 0.175], ["C", 0.3333, 0.6667, 0.175], ["C", 0.3333, 0.1667, 0.175], ["C", 0.5, 0.5, 0.175], ["C", 0.6667, 0.8333, 0.175], ["C", 0.5, 1.0, 0.175], ["C", 0.6667, 0.3333, 0.175], ["C", 0.8333, 0.6667, 0.175], ["C", 0.8333, 0.1667, 0.175], ["Si", 1.0, 0.5, 0.2156], ["Si", 0.1667, 0.8333, 0.2156], ["Si", 0.0, 0.0, 0.2156], ["Si", 0.1667, 0.3333, 0.2156], ["Si", 0.3333, 0.6667, 0.2156], ["Si", 0.3333, 0.1667, 0.2156], ["Si", 0.5, 0.5, 0.2156], ["Si", 0.6667, 0.8333, 0.2156], ["Si", 0.5, 1.0, 0.2156], ["Si", 0.6667, 0.3333, 0.2156], ["Si", 0.8333, 0.6667, 0.2156], ["Si", 0.8333, 0.1667, 0.2156], ["C", 0.1667, 0.6667, 0.2291], ["C", 0.3333, 0.0, 0.2291], ["C", 0.1667, 0.1667, 0.2291], ["C", 0.3333, 0.5, 0.2291], ["C", 0.5, 0.8333, 0.2291], ["C", 0.5, 0.3333, 0.2291], ["C", 0.6667, 0.6667, 0.2291], ["C", 0.8333, 0.0, 0.2291], ["C", 0.6667, 0.1667, 0.2291], ["C", 0.8333, 0.5, 0.2291], ["C", 0.0, 0.8333, 0.2291], ["C", 0.0, 0.3333, 0.2291], ["H", 0.1667, 0.6667, 0.252], ["H", 0.3333, 0.0, 0.252], ["H", 0.1667, 0.1667, 0.252], ["H", 0.3333, 0.5, 0.252], ["H", 0.5, 0.8333, 0.252], ["H", 0.5, 0.3333, 0.252], ["H", 0.6667, 0.6667, 0.252], ["H", 0.8333, 0.0, 0.252], ["H", 0.6667, 0.1667, 0.252], ["H", 0.8333, 0.5, 0.252], ["H", 0.0, 0.8333, 0.252], ["H", 0.0, 0.3333, 0.252], ["O", 0.3819, 0.8093, 0.6853], ["O", 0.9954, 0.7105, 0.793], ["Hf", 0.2046, 0.8101, 0.7756], ["Hf", 0.3517, 0.4005, 0.7051], ["O", 0.3541, 0.8079, 0.7479], ["Hf", 0.3127, 0.8108, 0.9384], ["O", 0.0034, 0.611, 0.8597], ["O", 0.3284, 0.4933, 0.9014], ["O", 0.4609, 0.3537, 0.7909], ["O", 0.0765, 0.6958, 0.7404], ["O", 0.2609, 0.016, 0.772], ["O", 0.867, 0.0868, 0.7299], ["O", 0.224, 0.4972, 0.7211], ["O", 0.6708, 0.3285, 0.6216], ["Hf", 0.806, 0.995, 0.6475], ["O", 0.9914, 0.494, 0.9644], ["O", 0.6579, 0.8302, 0.6205], ["O", 0.7154, 0.0784, 0.6721], ["O", 0.9585, 0.0151, 0.6763], ["O", 0.3398, 0.7003, 0.8583], ["Si", 0.6322, 0.4572, 0.7955], ["Hf", 0.6753, 0.5398, 0.9355], ["O", 0.3332, 0.6804, 0.9657], ["Hf", 0.5712, 0.9209, 0.7552], ["Hf", 0.4954, 0.1745, 0.9358], ["O", 0.5057, 0.859, 0.9172], ["O", 0.7018, 0.6349, 0.7884], ["O", 0.4375, 0.6146, 0.8144], ["Hf", 0.6986, 0.0041, 0.9365], ["O", 0.9019, 0.8297, 0.737], ["Hf", 0.3092, 0.3565, 0.9328], ["O", 0.3334, 0.17, 0.9642], ["O", 0.2535, 0.2386, 0.6812], ["O", 0.4984, 0.0036, 0.9641], ["O", 0.858, 0.6808, 0.6195], ["Hf", 0.8101, 0.9029, 0.7106], ["Hf", 0.8729, 0.658, 0.7552], ["O", 0.3446, 0.6692, 0.6245], ["O", 0.0205, 0.3126, 0.6795], ["O", 0.4951, 0.3468, 0.9193], ["Hf", 0.1535, 0.0766, 0.6545], ["O", 0.6158, 0.8121, 0.7288], ["Hf", 0.8653, 0.3641, 0.9332], ["Hf", 0.6435, 0.7578, 0.8185], ["O", 0.177, 0.8194, 0.6197], ["O", 0.3295, 0.524, 0.6714], ["Hf", 0.1376, 0.4598, 0.6513], ["O", 0.6858, 0.3489, 0.6865], ["Hf", 0.3399, 0.8997, 0.6531], ["O", 0.1541, 0.4768, 0.8355], ["O", 0.3227, 0.9969, 0.9199], ["O", 0.987, 0.8541, 0.9042], ["Hf", 0.8142, 0.8347, 0.886], ["Hf", 0.1173, 0.5293, 0.8768], ["Hf", 0.1242, 0.9854, 0.9333], ["O", 0.6723, 0.8544, 0.965], ["Hf", 0.6388, 0.1922, 0.6537], ["O", 0.4392, 0.0951, 0.668], ["Hf", 0.9982, 0.6866, 0.6479], ["O", 0.5531, 0.5134, 0.6829], ["O", 0.8169, 0.6626, 0.965], ["O", 0.4943, 0.4965, 0.9634], ["O", 0.144, 0.8909, 0.6669], ["O", 0.8121, 0.9948, 0.9046], ["O", 0.5032, 0.0042, 0.6222], ["O", 0.9912, 0.0103, 0.6218], ["O", 0.2267, 0.6771, 0.907], ["O", 0.6459, 0.9021, 0.7928], ["O", 0.8396, 0.6385, 0.6747], ["Hf", 0.4616, 0.6975, 0.8909], ["O", 0.2727, 0.7305, 0.8052], ["O", 0.842, 0.7871, 0.8418], ["O", 0.4628, 0.3059, 0.7297], ["O", 0.8316, 0.1771, 0.9636], ["O", 0.0109, 0.5156, 0.623], ["O", 0.6888, 0.8079, 0.6725], ["O", 0.6224, 0.7948, 0.8596], ["O", 0.1966, 0.2664, 0.74], ["O", 0.1671, 0.8413, 0.9638], ["O", 0.1097, 0.617, 0.6744], ["O", 0.8165, 0.1584, 0.6211], ["Hf", 0.0144, 0.2875, 0.7212], ["Hf", 0.6853, 0.311, 0.7334], ["O", 0.6713, 0.1733, 0.9202], ["O", 0.8036, 0.4904, 0.9153], ["O", 0.8917, 0.3676, 0.7318], ["O", 0.1575, 0.3357, 0.6216], ["Hf", 0.3277, 0.2185, 0.7617], ["Hf", 0.8937, 0.6394, 0.8316], ["Hf", 0.5179, 0.6528, 0.6505], ["O", 0.6998, 0.4629, 0.8267], ["O", 0.5937, 0.1103, 0.7451], ["O", 0.1788, 0.3442, 0.9645], ["O", 0.6474, 0.6717, 0.9066], ["Hf", 0.2289, 0.6802, 0.7126], ["O", 0.6624, 0.3398, 0.9639], ["O", 0.9879, 0.3709, 0.9015], ["O", 0.5167, 0.5214, 0.6215], ["Si", 0.2985, 0.6238, 0.8266], ["O", 0.2951, 0.1396, 0.6216], ["Si", 0.7018, 0.5115, 0.6896], ["O", 0.1833, 0.1706, 0.9153], ["O", 0.7351, 0.5342, 0.7238], ["O", 0.0051, 0.9985, 0.9647], ["O", 0.724, 0.4222, 0.7716]]}, "structure_after_r2scan": {"lattice_angstrom": [[9.228, 5.328, 0.0], [-9.228, 5.328, 0.0], [0.0, 0.0, 46.722]], "sites_fractional": [["Si", 0.9993, 0.499, 0.587], ["Si", 0.1685, 0.8305, 0.5849], ["Si", 0.9995, 0.001, 0.5867], ["Si", 0.1666, 0.3316, 0.586], ["Si", 0.3341, 0.6648, 0.5878], ["Si", 0.3287, 0.1626, 0.5872], ["Si", 0.5013, 0.5022, 0.588], ["Si", 0.6644, 0.8323, 0.5864], ["Si", 0.4991, 0.998, 0.5861], ["Si", 0.6652, 0.3315, 0.5874], ["Si", 0.8362, 0.6675, 0.5863], ["Si", 0.8286, 0.1645, 0.5868], ["C", 0.167, 0.6629, 0.5731], ["C", 0.3337, 0.9991, 0.573], ["C", 0.1651, 0.1655, 0.573], ["C", 0.3339, 0.4998, 0.5737], ["C", 0.4981, 0.8311, 0.5734], ["C", 0.4979, 0.3326, 0.5749], ["C", 0.6681, 0.6671, 0.5737], ["C", 0.8321, 0.9989, 0.5736], ["C", 0.6644, 0.1652, 0.573], ["C", 0.8328, 0.4985, 0.5737], ["C", 0.0023, 0.8355, 0.5733], ["C", 0.9978, 0.3318, 0.574], ["Si", 0.1669, 0.6654, 0.5326], ["Si", 0.3336, 0.0001, 0.5326], ["Si", 0.1663, 0.1663, 0.5326], ["Si", 0.3337, 0.5003, 0.533], ["Si", 0.4992, 0.8325, 0.5327], ["Si", 0.4994, 0.3333, 0.5335], ["Si", 0.6668, 0.6666, 0.533], ["Si", 0.8331, 0.9997, 0.5328], ["Si", 0.6661, 0.1663, 0.5327], ["Si", 0.8332, 0.4994, 0.5329], ["Si", 0.0004, 0.8341, 0.5326], ["Si", 0.9992, 0.3331, 0.533], ["C", 0.1667, 0.5, 0.5193], ["C", 0.3333, 0.8333, 0.5193], ["C", 0.1667, 1.0, 0.5193], ["C", 0.3333, 0.3333, 0.5193], ["C", 0.5, 0.6667, 0.5193], ["C", 0.5, 0.1667, 0.5193], ["C", 0.6667, 0.5, 0.5193], ["C", 0.8333, 0.8333, 0.5193], ["C", 0.6667, 1.0, 0.5193], ["C", 0.8333, 0.3333, 0.5193], ["C", 0.0, 0.6667, 0.5193], ["C", 0.0, 0.1667, 0.5193], ["Si", 0.1667, 0.5, 0.4788], ["Si", 0.3333, 0.8333, 0.4788], ["Si", 0.1667, 1.0, 0.4788], ["Si", 0.3333, 0.3333, 0.4788], ["Si", 0.5, 0.6667, 0.4788], ["Si", 0.5, 0.1667, 0.4788], ["Si", 0.6667, 0.5, 0.4788], ["Si", 0.8333, 0.8333, 0.4788], ["Si", 0.6667, 1.0, 0.4788], ["Si", 0.8333, 0.3333, 0.4788], ["Si", 0.0, 0.6667, 0.4788], ["Si", 0.0, 0.1667, 0.4788], ["C", 0.1667, 0.6667, 0.4653], ["C", 0.3333, 0.0, 0.4653], ["C", 0.1667, 0.1667, 0.4653], ["C", 0.3333, 0.5, 0.4653], ["C", 0.5, 0.8333, 0.4653], ["C", 0.5, 0.3333, 0.4653], ["C", 0.6667, 0.6667, 0.4653], ["C", 0.8333, 0.0, 0.4653], ["C", 0.6667, 0.1667, 0.4653], ["C", 0.8333, 0.5, 0.4653], ["C", 0.0, 0.8333, 0.4653], ["C", 0.0, 0.3333, 0.4653], ["Si", 0.1667, 0.6667, 0.4249], ["Si", 0.3333, 0.0, 0.4249], ["Si", 0.1667, 0.1667, 0.4249], ["Si", 0.3333, 0.5, 0.4249], ["Si", 0.5, 0.8333, 0.4249], ["Si", 0.5, 0.3333, 0.4249], ["Si", 0.6667, 0.6667, 0.4249], ["Si", 0.8333, 0.0, 0.4249], ["Si", 0.6667, 0.1667, 0.4249], ["Si", 0.8333, 0.5, 0.4249], ["Si", 0.0, 0.8333, 0.4249], ["Si", 0.0, 0.3333, 0.4249], ["C", 1.0, 0.5, 0.4115], ["C", 0.1667, 0.8333, 0.4115], ["C", 0.0, 0.0, 0.4115], ["C", 0.1667, 0.3333, 0.4115], ["C", 0.3333, 0.6667, 0.4115], ["C", 0.3333, 0.1667, 0.4115], ["C", 0.5, 0.5, 0.4115], ["C", 0.6667, 0.8333, 0.4115], ["C", 0.5, 1.0, 0.4115], ["C", 0.6667, 0.3333, 0.4115], ["C", 0.8333, 0.6667, 0.4115], ["C", 0.8333, 0.1667, 0.4115], ["Si", 1.0, 0.5, 0.371], ["Si", 0.1667, 0.8333, 0.371], ["Si", 0.0, 0.0, 0.371], ["Si", 0.1667, 0.3333, 0.371], ["Si", 0.3333, 0.6667, 0.371], ["Si", 0.3333, 0.1667, 0.371], ["Si", 0.5, 0.5, 0.371], ["Si", 0.6667, 0.8333, 0.371], ["Si", 0.5, 1.0, 0.371], ["Si", 0.6667, 0.3333, 0.371], ["Si", 0.8333, 0.6667, 0.371], ["Si", 0.8333, 0.1667, 0.371], ["C", 0.1667, 0.6667, 0.3575], ["C", 0.3333, 0.0, 0.3575], ["C", 0.1667, 0.1667, 0.3575], ["C", 0.3333, 0.5, 0.3575], ["C", 0.5, 0.8333, 0.3575], ["C", 0.5, 0.3333, 0.3575], ["C", 0.6667, 0.6667, 0.3575], ["C", 0.8333, 0.0, 0.3575], ["C", 0.6667, 0.1667, 0.3575], ["C", 0.8333, 0.5, 0.3575], ["C", 0.0, 0.8333, 0.3575], ["C", 0.0, 0.3333, 0.3575], ["H", 0.1667, 0.6667, 0.3346], ["H", 0.3333, 0.0, 0.3346], ["H", 0.1667, 0.1667, 0.3346], ["H", 0.3333, 0.5, 0.3346], ["H", 0.5, 0.8333, 0.3346], ["H", 0.5, 0.3333, 0.3346], ["H", 0.6667, 0.6667, 0.3346], ["H", 0.8333, 0.0, 0.3346], ["H", 0.6667, 0.1667, 0.3346], ["H", 0.8333, 0.5, 0.3346], ["H", 0.0, 0.8333, 0.3346], ["H", 0.0, 0.3333, 0.3346], ["Si", 0.9994, 0.4992, 0.9995], ["Si", 0.165, 0.8327, 0.9996], ["Si", 0.001, 0.0, 0.9995], ["Si", 0.1689, 0.3351, 0.9993], ["Si", 0.3332, 0.6678, 0.0001], ["Si", 0.3329, 0.1672, 0.9999], ["Si", 0.4992, 0.5013, 0.9992], ["Si", 0.6676, 0.8355, 0.9998], ["Si", 0.5005, 0.9996, 0.9999], ["Si", 0.6671, 0.3354, 0.0001], ["Si", 0.8319, 0.6668, 0.9999], ["Si", 0.836, 0.1683, 0.9994], ["C", 0.1654, 0.6668, 0.013], ["C", 0.3334, 0.0001, 0.0129], ["C", 0.1673, 0.1674, 0.0131], ["C", 0.3342, 0.5017, 0.0131], ["C", 0.5006, 0.8345, 0.0134], ["C", 0.4998, 0.3343, 0.013], ["C", 0.6655, 0.6676, 0.013], ["C", 0.8351, 0.0018, 0.013], ["C", 0.6676, 0.1677, 0.0126], ["C", 0.8332, 0.5004, 0.0133], ["C", 0.9995, 0.8328, 0.0131], ["C", 0.0013, 0.3335, 0.0129], ["Si", 0.1661, 0.6666, 0.0535], ["Si", 0.3332, 0.9998, 0.0536], ["Si", 0.1667, 0.1668, 0.0535], ["Si", 0.3337, 0.5003, 0.0536], ["Si", 0.5001, 0.8335, 0.0537], ["Si", 0.4998, 0.3336, 0.0536], ["Si", 0.666, 0.6667, 0.0535], ["Si", 0.8339, 0.0005, 0.0535], ["Si", 0.6669, 0.1668, 0.0535], ["Si", 0.8333, 0.5, 0.0537], ["Si", 0.9999, 0.833, 0.0536], ["Si", 0.0002, 0.333, 0.0535], ["C", 0.1667, 0.5, 0.0672], ["C", 0.3333, 0.8333, 0.0672], ["C", 0.1667, 1.0, 0.0672], ["C", 0.3333, 0.3333, 0.0672], ["C", 0.5, 0.6667, 0.0672], ["C", 0.5, 0.1667, 0.0672], ["C", 0.6667, 0.5, 0.0672], ["C", 0.8333, 0.8333, 0.0672], ["C", 0.6667, 1.0, 0.0672], ["C", 0.8333, 0.3333, 0.0672], ["C", 0.0, 0.6667, 0.0672], ["C", 0.0, 0.1667, 0.0672], ["Si", 0.1667, 0.5, 0.1078], ["Si", 0.3333, 0.8333, 0.1078], ["Si", 0.1667, 1.0, 0.1078], ["Si", 0.3333, 0.3333, 0.1078], ["Si", 0.5, 0.6667, 0.1078], ["Si", 0.5, 0.1667, 0.1078], ["Si", 0.6667, 0.5, 0.1078], ["Si", 0.8333, 0.8333, 0.1078], ["Si", 0.6667, 1.0, 0.1078], ["Si", 0.8333, 0.3333, 0.1078], ["Si", 0.0, 0.6667, 0.1078], ["Si", 0.0, 0.1667, 0.1078], ["C", 0.1667, 0.6667, 0.1213], ["C", 0.3333, 0.0, 0.1213], ["C", 0.1667, 0.1667, 0.1213], ["C", 0.3333, 0.5, 0.1213], ["C", 0.5, 0.8333, 0.1213], ["C", 0.5, 0.3333, 0.1213], ["C", 0.6667, 0.6667, 0.1213], ["C", 0.8333, 0.0, 0.1213], ["C", 0.6667, 0.1667, 0.1213], ["C", 0.8333, 0.5, 0.1213], ["C", 0.0, 0.8333, 0.1213], ["C", 0.0, 0.3333, 0.1213], ["Si", 0.1667, 0.6667, 0.1617], ["Si", 0.3333, 0.0, 0.1617], ["Si", 0.1667, 0.1667, 0.1617], ["Si", 0.3333, 0.5, 0.1617], ["Si", 0.5, 0.8333, 0.1617], ["Si", 0.5, 0.3333, 0.1617], ["Si", 0.6667, 0.6667, 0.1617], ["Si", 0.8333, 0.0, 0.1617], ["Si", 0.6667, 0.1667, 0.1617], ["Si", 0.8333, 0.5, 0.1617], ["Si", 0.0, 0.8333, 0.1617], ["Si", 0.0, 0.3333, 0.1617], ["C", 1.0, 0.5, 0.175], ["C", 0.1667, 0.8333, 0.175], ["C", 0.0, 0.0, 0.175], ["C", 0.1667, 0.3333, 0.175], ["C", 0.3333, 0.6667, 0.175], ["C", 0.3333, 0.1667, 0.175], ["C", 0.5, 0.5, 0.175], ["C", 0.6667, 0.8333, 0.175], ["C", 0.5, 1.0, 0.175], ["C", 0.6667, 0.3333, 0.175], ["C", 0.8333, 0.6667, 0.175], ["C", 0.8333, 0.1667, 0.175], ["Si", 1.0, 0.5, 0.2156], ["Si", 0.1667, 0.8333, 0.2156], ["Si", 0.0, 0.0, 0.2156], ["Si", 0.1667, 0.3333, 0.2156], ["Si", 0.3333, 0.6667, 0.2156], ["Si", 0.3333, 0.1667, 0.2156], ["Si", 0.5, 0.5, 0.2156], ["Si", 0.6667, 0.8333, 0.2156], ["Si", 0.5, 1.0, 0.2156], ["Si", 0.6667, 0.3333, 0.2156], ["Si", 0.8333, 0.6667, 0.2156], ["Si", 0.8333, 0.1667, 0.2156], ["C", 0.1667, 0.6667, 0.2291], ["C", 0.3333, 0.0, 0.2291], ["C", 0.1667, 0.1667, 0.2291], ["C", 0.3333, 0.5, 0.2291], ["C", 0.5, 0.8333, 0.2291], ["C", 0.5, 0.3333, 0.2291], ["C", 0.6667, 0.6667, 0.2291], ["C", 0.8333, 0.0, 0.2291], ["C", 0.6667, 0.1667, 0.2291], ["C", 0.8333, 0.5, 0.2291], ["C", 0.0, 0.8333, 0.2291], ["C", 0.0, 0.3333, 0.2291], ["H", 0.1667, 0.6667, 0.252], ["H", 0.3333, 0.0, 0.252], ["H", 0.1667, 0.1667, 0.252], ["H", 0.3333, 0.5, 0.252], ["H", 0.5, 0.8333, 0.252], ["H", 0.5, 0.3333, 0.252], ["H", 0.6667, 0.6667, 0.252], ["H", 0.8333, 0.0, 0.252], ["H", 0.6667, 0.1667, 0.252], ["H", 0.8333, 0.5, 0.252], ["H", 0.0, 0.8333, 0.252], ["H", 0.0, 0.3333, 0.252], ["O", 0.427, 0.7858, 0.6789], ["O", 0.0276, 0.6751, 0.7904], ["Hf", 0.2397, 0.7663, 0.7718], ["Hf", 0.3639, 0.3707, 0.7069], ["O", 0.3925, 0.77, 0.7429], ["Hf", 0.3102, 0.8024, 0.9372], ["O", 0.0214, 0.576, 0.8568], ["O", 0.3376, 0.5025, 0.902], ["O", 0.4874, 0.3092, 0.7877], ["O", 0.1087, 0.6487, 0.7372], ["O", 0.2871, 0.9702, 0.769], ["O", 0.846, 0.0228, 0.7306], ["O", 0.2217, 0.4423, 0.7222], ["O", 0.6659, 0.3217, 0.6221], ["Hf", 0.8156, 0.9976, 0.6496], ["O", 0.9909, 0.4881, 0.9649], ["O", 0.6578, 0.8358, 0.6219], ["O", 0.7189, 0.0743, 0.6734], ["O", 0.9729, 0.0275, 0.6804], ["O", 0.3627, 0.6874, 0.8577], ["Si", 0.6591, 0.4158, 0.7929], ["Hf", 0.6819, 0.5297, 0.9361], ["O", 0.332, 0.6775, 0.9655], ["Hf", 0.626, 0.9008, 0.7498], ["Hf", 0.5002, 0.1694, 0.936], ["O", 0.5053, 0.8466, 0.9162], ["O", 0.7278, 0.5947, 0.7875], ["O", 0.4643, 0.5804, 0.8174], ["Hf", 0.6999, 0.9954, 0.9359], ["O", 0.9351, 0.7932, 0.7365], ["Hf", 0.3149, 0.3567, 0.9334], ["O", 0.3358, 0.1665, 0.9642], ["O", 0.2562, 0.229, 0.6797], ["O", 0.5015, 0.0008, 0.9639], ["O", 0.8595, 0.6759, 0.6208], ["Hf", 0.8306, 0.8511, 0.7095], ["Hf", 0.9075, 0.618, 0.7531], ["O", 0.3387, 0.6655, 0.6243], ["O", 0.0252, 0.3065, 0.6761], ["O", 0.4976, 0.3423, 0.9198], ["Hf", 0.1615, 0.0655, 0.6536], ["O", 0.6372, 0.752, 0.7266], ["Hf", 0.8732, 0.356, 0.9336], ["Hf", 0.6686, 0.7263, 0.8168], ["O", 0.1739, 0.8167, 0.62], ["O", 0.3313, 0.5183, 0.6749], ["Hf", 0.1484, 0.4568, 0.6497], ["O", 0.693, 0.332, 0.6838], ["Hf", 0.3371, 0.8692, 0.6531], ["O", 0.185, 0.4461, 0.8389], ["O", 0.3275, 0.9944, 0.92], ["O", 0.0001, 0.8506, 0.9051], ["Hf", 0.8315, 0.8217, 0.8845], ["Hf", 0.1419, 0.5105, 0.8791], ["Hf", 0.1328, 0.987, 0.9343], ["O", 0.6725, 0.8503, 0.9651], ["Hf", 0.6316, 0.1718, 0.6518], ["O", 0.4355, 0.0634, 0.6693], ["Hf", 0.9998, 0.6774, 0.6483], ["O", 0.5611, 0.4994, 0.6845], ["O", 0.8187, 0.6581, 0.9653], ["O", 0.498, 0.4941, 0.9636], ["O", 0.1415, 0.8798, 0.6676], ["O", 0.8051, 0.9674, 0.9042], ["O", 0.4956, 0.9925, 0.6219], ["O", 0.9946, 0.0086, 0.6229], ["O", 0.2078, 0.6724, 0.9065], ["O", 0.6711, 0.864, 0.7884], ["O", 0.8488, 0.6315, 0.6778], ["Hf", 0.4939, 0.6994, 0.8895], ["O", 0.2962, 0.684, 0.8027], ["O", 0.8548, 0.7454, 0.8411], ["O", 0.4729, 0.2686, 0.7274], ["O", 0.8326, 0.1697, 0.9635], ["O", 0.0109, 0.5092, 0.6234], ["O", 0.7152, 0.8003, 0.6709], ["O", 0.6496, 0.7872, 0.8564], ["O", 0.2033, 0.2112, 0.7384], ["O", 0.1707, 0.8394, 0.9638], ["O", 0.1466, 0.6343, 0.6723], ["O", 0.8109, 0.1519, 0.6219], ["Hf", 0.0171, 0.2259, 0.715], ["Hf", 0.6997, 0.2723, 0.7302], ["O", 0.6761, 0.1672, 0.9203], ["O", 0.8104, 0.4815, 0.9158], ["O", 0.8976, 0.3048, 0.7279], ["O", 0.1649, 0.3319, 0.6209], ["Hf", 0.3429, 0.1711, 0.7596], ["Hf", 0.9146, 0.6043, 0.8287], ["Hf", 0.5206, 0.6607, 0.6531], ["O", 0.7284, 0.4181, 0.8238], ["O", 0.6033, 0.0754, 0.7438], ["O", 0.1827, 0.3409, 0.9647], ["O", 0.6624, 0.6603, 0.905], ["Hf", 0.27, 0.6421, 0.7093], ["O", 0.6633, 0.3361, 0.9642], ["O", 0.0042, 0.3582, 0.9041], ["O", 0.5088, 0.5263, 0.6228], ["Si", 0.3228, 0.592, 0.8278], ["O", 0.3029, 0.1393, 0.6217], ["Si", 0.7074, 0.4912, 0.6902], ["O", 0.1881, 0.1714, 0.9158], ["O", 0.7467, 0.4994, 0.724], ["O", 0.0086, 0.9963, 0.9649], ["O", 0.7531, 0.3833, 0.7687]]}, "definitions": "The barrier for holes is the channel's valence edge less the insulator's, and that for electrons is the insulator's conduction edge less the channel's. By our own rule, the glass's valence edge passes over one filled level for every 20 anions, which in oxides usually puts it 0.2 to 0.7 eV under the highest, and with nitrogen can put it further. Its conduction edge passes over up to as many empty levels that are spread over fewer than ten atoms.", "run_times": ["r²SCAN and HSE06 on the channel's crystal (8 atoms): 8 s on 16 vCPUs (Intel Xeon).", "melt, quench and vibrations of the glass with PET-MAD, 6 runs (99 atoms): 1,576 to 2,757 s each on 4 vCPUs (AMD EPYC).", "r²SCAN relaxation of the glass in the DFT code, 6 runs (99 atoms): 158 to 299 s each on 16 vCPUs (AMD EPYC, Intel Xeon).", "levels of the glass in the DFT code, once with HSE06 and twice with dielectric-dependent PBE0, 6 runs (99 atoms): 419 to 753 s each on 16 vCPUs (AMD EPYC, Intel Xeon).", "melt and quench of the insulator on the channel with PET-MAD, 10 runs (273 atoms): 605 to 1,688 s each on 16 vCPUs (AMD EPYC, Intel Xeon).", "r²SCAN relaxation of the stack in the DFT code, 10 runs (369 atoms): 255 to 599 s each on 16 vCPUs (Intel Xeon)."]}